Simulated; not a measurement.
{"material": "amorphous SiO₂/largely crystalline HfO₂ with an oxide layer of 75% Eu and 25% La", "family": "dipole layers between amorphous silica and largely crystalline hafnia", "design": {"dopant": "Eu", "codopant": "La", "share": 25}, "added_cations_1e14_per_cm2": {"Eu": 5.44, "La": 1.81}, "method": "Learned potentials made this structure. NEP89 quenched the two films, and PET-MAD relaxed them, and then, with every mass set to 25 u, melted the middle of the stack at 5000 K, held it at 3200 K for 4.5 ps, cooled it to 1400 K in 9 ps and then to 100 K, and relaxed it. r²SCAN in VASP at 420 eV (PAW, Γ point, dipole correction) then relaxed it for up to 12 steps, towards 0.12 eV/Å. Atoms tagged 0 stayed where the potentials put them, and those tagged 2 moved as one body. A threshold shift is the vacuum step of a blank, which is the same stack with a layer of HfO₂, less this stack's. The learned potential is poor for open 4f shells, so it melted Y in place of Eu, and only the DFT relaxation tells the two apart. There Eu is trivalent, with its 4f electrons held in the core, so their levels are left out of the gap. Our DFT code has no PAW file of Eu, Gd or Yb with 4f in the core, so VASP calculated these cells. The undoped ones are our DFT code's.", "check_against_measurements": "This method missed its check: for six elements, differences between mean shifts were 0.32 V off, where 0.25 was allowed and predicting no change gives 0.44. That supports a large change's direction, and not its size. The other quantities are unchecked. No measured shift was compared for Eu.", "limits": "There is no silicon channel, gate metal or fixed charge, and the layer was put at the interface by hand. The potentials have no explicit long-range electrostatics. PET-MAD's energies favour large dipoles more than r²SCAN's do, so it probably exaggerates differences between layers. The slab's free faces can set its gap. The melt's height is fixed by an assumed volume for each oxide, which the added thickness mostly repeats.", "note": "This is one small glass. Its step scatters from glass to glass by 0.6 to 1.2 V, depending on the layer, so only the mean of many is a prediction. A state's shares are of its weight inside VASP's PAW spheres, and another division would give other shares.", "zero_of_the_shifts": "The blank only adds HfO₂ to HfO₂, which should shift nothing, yet its vacuum step lies 0.26 ± 0.05 V from that of the stack with no layer, for an unknown cause. So the zero of these shifts is unsure by about that much, and those from the blank were mostly more negative than the measured ones.", "threshold_shift_of_all_cells_V": {"mean": -0.453, "standard_error": 0.068, "cells": 128, "mean_from_the_stack_with_no_layer": -0.188}, "r2SCAN": {"vacuum_step_hafnia_less_silica_eV": -0.734, "slab_gap_eV": 4.334, "highest_filled_state_shares": {"O": 0.94, "Si": 0.0, "Hf": 0.06, "Eu": 0.0, "La": 0.0}, "lowest_empty_state_shares": {"O": 0.25, "Si": 0.04, "Hf": 0.23, "Eu": 0.32, "La": 0.16}, "threshold_shift_V": -0.926, "largest_force_left_eV_per_angstrom": 0.265, "dopants": {"Eu": {"effective_coordination_number": 5.14, "oxygen_bond_angstrom": 2.308, "share_of_its_oxygens_on_Si": 0.48, "share_of_its_oxygens_on_Hf": 0.52}, "La": {"effective_coordination_number": 4.25, "oxygen_bond_angstrom": 2.325, "share_of_its_oxygens_on_Si": 0.56, "share_of_its_oxygens_on_Hf": 0.33}}, "Si_O_Si_bridges": 41, "oxygens_on_one_Si": 14, "O_O_bonds": 0}, "structure_from_the_learned_potentials": {"cell_angstrom": [10.5, 10.5, 29.0], "elements": "O O O O O O Si O O O O Si O Si O O O O O O Si Si O O O Si O O Si Si O O Si O O O Si Si O O O Si O Si O Si O O O O O Si Si Si O O Si Si O Si O Si O Si O O O Si O O O Si O Hf Hf O O Hf O Hf Hf O O Hf O O Hf O O O O O Hf Hf Hf O O O O O O Hf O Hf O O O Hf O Hf O Hf Hf Hf O O Hf O O O O O O Hf O O O O O O O O Hf O O O Hf Hf O O Hf Hf O O O Eu Eu O O O O Eu O Eu O O O Eu La O La O O Eu", "tags": "01110010100100101010101110010100001011001011010001100111001001001101110112221122112222222111111122212222122211122111112121111222112112212122211111111111111111111111", "positions_angstrom": [[5.513, 0.102, 5.366], [9.455, 0.629, 9.538], [1.813, 5.748, 13.073], [6.09, 6.908, 10.15], [1.048, 9.253, 6.129], [4.401, 6.578, 8.254], [4.342, 3.578, 9.462], [0.268, 1.223, 5.325], [2.907, 2.822, 16.732], [9.171, 1.807, 7.311], [7.974, 6.078, 5.196], [8.583, 0.749, 13.423], [6.774, 4.021, 6.175], [9.333, 6.546, 7.938], [2.78, 0.041, 15.436], [2.059, 8.61, 8.443], [8.749, 8.973, 10.815], [5.366, 3.629, 8.256], [8.077, 6.941, 12.242], [2.837, 3.448, 8.816], [5.073, 7.72, 9.182], [8.251, 4.642, 5.975], [4.344, 4.902, 10.413], [9.195, 6.664, 9.559], [8.123, 0.913, 11.8], [6.03, 10.327, 8.38], [4.247, 4.987, 6.212], [6.766, 0.086, 9.814], [10.263, 1.562, 8.463], [2.458, 8.546, 10.023], [8.074, 7.434, 7.384], [4.642, 2.486, 5.957], [9.298, 1.867, 5.691], [9.106, 3.44, 5.253], [2.232, 2.53, 11.253], [2.879, 0.58, 5.865], [4.068, 10.27, 16.38], [1.365, 6.135, 11.568], [4.71, 0.629, 7.839], [7.489, 8.835, 5.27], [7.848, 4.511, 13.357], [4.408, 0.924, 6.249], [10.472, 6.993, 11.74], [3.744, 2.102, 11.796], [7.22, 0.104, 7.326], [5.78, 5.5, 10.918], [5.75, 8.758, 8.143], [9.016, 5.047, 7.364], [2.831, 7.26, 6.309], [4.708, 2.316, 10.46], [1.655, 9.605, 10.876], [1.318, 0.357, 6.245], [1.547, 7.996, 7.036], [1.64, 3.417, 9.989], [2.309, 7.047, 10.652], [1.112, 4.782, 10.681], [7.268, 7.373, 5.95], [4.265, 6.544, 6.632], [3.511, 10.078, 17.966], [5.257, 3.793, 6.644], [1.049, 0.831, 7.782], [7.165, 5.978, 13.241], [5.643, 7.14, 5.99], [7.098, 10.354, 5.714], [6.853, 4.331, 10.774], [4.093, 8.673, 10.049], [0.276, 7.023, 7.318], [8.285, 10.485, 10.43], [5.694, 5.848, 12.536], [0.319, 2.814, 9.3], [8.124, 0.929, 5.053], [9.08, 7.385, 11.012], [9.011, 2.052, 19.559], [0.445, 1.945, 23.517], [0.446, 7.2, 23.515], [5.698, 3.098, 23.938], [7.524, 1.739, 14.146], [5.389, 2.927, 17.357], [9.199, 8.35, 23.94], [9.196, 9.785, 22.411], [0.348, 0.869, 19.735], [7.801, 7.598, 19.309], [2.19, 8.348, 23.941], [7.445, 7.201, 23.52], [7.445, 0.696, 21.93], [3.944, 0.696, 21.928], [2.195, 4.534, 22.418], [5.696, 8.349, 23.947], [9.196, 5.907, 23.888], [5.763, 4.832, 20.373], [5.406, 1.89, 19.263], [3.531, 6.148, 15.167], [1.693, 7.023, 14.923], [1.853, 8.642, 18.447], [7.22, 0.96, 19.751], [8.618, 8.832, 16.501], [7.449, 3.422, 22.124], [3.945, 5.947, 21.933], [0.448, 5.938, 21.935], [2.457, 7.068, 19.54], [0.447, 3.413, 22.126], [3.945, 7.198, 23.519], [5.692, 0.658, 23.885], [2.194, 9.783, 22.41], [2.346, 1.893, 19.819], [0.445, 8.662, 22.117], [2.198, 5.905, 23.89], [5.697, 4.538, 22.414], [2.047, 7.897, 16.67], [3.937, 0.534, 19.826], [5.266, 6.641, 18.4], [5.695, 9.786, 22.416], [9.199, 4.536, 22.417], [7.425, 5.764, 19.679], [7.446, 10.287, 18.228], [9.24, 5.029, 20.306], [4.076, 5.772, 19.702], [5.668, 10.09, 20.344], [2.193, 3.095, 23.946], [7.818, 4.788, 18.013], [3.946, 3.421, 22.129], [0.553, 2.109, 18.076], [2.187, 4.669, 20.272], [2.126, 3.418, 18.54], [4.035, 4.189, 18.472], [9.194, 0.655, 23.884], [3.946, 8.669, 22.13], [0.445, 0.689, 21.932], [4.489, 3.1, 12.88], [9.208, 10.064, 20.256], [7.444, 5.948, 21.936], [0.347, 10.06, 18.176], [8.968, 8.896, 18.486], [9.196, 3.097, 23.943], [5.694, 5.907, 23.888], [0.791, 8.573, 14.095], [7.446, 1.952, 23.513], [0.546, 5.918, 19.799], [7.444, 8.67, 22.129], [2.194, 0.653, 23.882], [3.944, 1.948, 23.514], [9.124, 3.287, 17.839], [2.137, 9.897, 20.235], [0.052, 7.588, 18.84], [1.666, 2.916, 14.352], [3.531, 4.006, 14.698], [6.665, 2.891, 12.374], [9.807, 2.963, 15.992], [7.334, 2.253, 17.354], [5.377, 4.295, 15.942], [7.117, 6.747, 14.661], [1.201, 1.586, 15.995], [5.057, 1.126, 16.412], [9.128, 7.927, 14.668], [10.452, 6.112, 15.136], [10.13, 1.186, 13.567], [5.189, 9.128, 16.018], [7.115, 0.124, 16.067], [1.644, 10.448, 12.934], [3.725, 0.654, 12.403], [10.192, 4.014, 14.049], [8.228, 9.807, 14.023], [0.475, 4.64, 18.257], [5.366, 6.669, 16.229]]}, "structure_after_r2SCAN": {"cell_angstrom": [10.5, 10.5, 29.0], "elements": "O O O O O O Si O O O O Si O Si O O O O O O Si Si O O O Si O O Si Si O O Si O O O Si Si O O O Si O Si O Si O O O O O Si Si Si O O Si Si O Si O Si O Si O O O Si O O O Si O Hf Hf O O Hf O Hf Hf O O Hf O O Hf O O O O O Hf Hf Hf O O O O O O Hf O Hf O O O Hf O Hf O Hf Hf Hf O O Hf O O O O O O Hf O O O O O O O O Hf O O O Hf Hf O O Hf Hf O O O Eu Eu O O O O Eu O Eu O O O Eu La O La O O Eu", "tags": "01110010100100101010101110010100001011001011010001100111001001001101110112221122112222222111111122212222122211122111112121111222112112212122211111111111111111111111", "positions_angstrom": [[5.513, 0.102, 5.366], [9.468, 0.58, 9.488], [1.944, 5.736, 13.032], [6.065, 6.926, 10.162], [1.048, 9.253, 6.129], [4.401, 6.578, 8.254], [4.34, 3.578, 9.45], [0.268, 1.223, 5.325], [2.995, 2.736, 16.697], [9.171, 1.807, 7.311], [7.974, 6.078, 5.196], [8.631, 0.67, 13.364], [6.774, 4.021, 6.175], [9.333, 6.546, 7.938], [2.855, 0.054, 15.293], [2.059, 8.61, 8.443], [8.778, 8.928, 10.785], [5.366, 3.629, 8.256], [8.072, 6.883, 12.17], [2.837, 3.448, 8.816], [5.058, 7.731, 9.184], [8.251, 4.642, 5.975], [4.341, 4.891, 10.411], [9.231, 6.632, 9.549], [8.216, 0.884, 11.746], [6.03, 10.327, 8.38], [4.247, 4.987, 6.212], [6.786, 0.07, 9.812], [10.263, 1.562, 8.463], [2.446, 8.563, 10.022], [8.074, 7.434, 7.384], [4.642, 2.486, 5.957], [9.298, 1.867, 5.691], [9.106, 3.44, 5.253], [2.258, 2.472, 11.215], [2.879, 0.58, 5.865], [4.133, 10.284, 16.245], [1.407, 6.114, 11.558], [4.71, 0.629, 7.839], [7.489, 8.835, 5.27], [7.894, 4.446, 13.262], [4.408, 0.924, 6.249], [10.481, 6.919, 11.762], [3.775, 2.026, 11.716], [7.22, 0.104, 7.326], [5.783, 5.496, 10.89], [5.75, 8.758, 8.143], [9.016, 5.047, 7.364], [2.831, 7.26, 6.309], [4.737, 2.292, 10.396], [1.63, 9.614, 10.868], [1.318, 0.357, 6.245], [1.547, 7.996, 7.036], [1.647, 3.393, 9.984], [2.3, 7.057, 10.629], [1.156, 4.761, 10.678], [7.268, 7.373, 5.95], [4.265, 6.544, 6.632], [3.574, 10.103, 17.816], [5.257, 3.793, 6.644], [1.049, 0.831, 7.782], [7.201, 5.907, 13.176], [5.643, 7.14, 5.99], [7.098, 10.354, 5.714], [6.877, 4.356, 10.688], [4.08, 8.694, 10.04], [0.276, 7.023, 7.318], [8.318, 10.436, 10.392], [5.707, 5.778, 12.523], [0.302, 2.806, 9.321], [8.124, 0.929, 5.053], [9.112, 7.345, 10.997], [9.088, 2.115, 19.522], [0.53, 2.02, 23.321], [0.531, 7.275, 23.319], [5.783, 3.173, 23.742], [7.577, 1.667, 14.09], [5.334, 2.932, 17.271], [9.284, 8.425, 23.744], [9.281, 9.86, 22.215], [0.411, 0.948, 19.61], [7.979, 7.716, 19.27], [2.275, 8.423, 23.745], [7.53, 7.276, 23.324], [7.53, 0.771, 21.734], [4.03, 0.771, 21.732], [2.28, 4.609, 22.222], [5.781, 8.424, 23.751], [9.281, 5.982, 23.692], [5.843, 4.828, 20.192], [5.295, 1.973, 19.144], [3.614, 6.116, 15.182], [1.811, 6.989, 14.867], [1.93, 8.713, 18.301], [7.226, 1.146, 19.509], [8.697, 8.787, 16.397], [7.534, 3.497, 21.927], [4.03, 6.022, 21.737], [0.534, 6.014, 21.739], [2.588, 7.114, 19.31], [0.532, 3.488, 21.93], [4.03, 7.273, 23.323], [5.778, 0.733, 23.689], [2.279, 9.858, 22.214], [2.423, 1.934, 19.667], [0.53, 8.738, 21.921], [2.283, 5.98, 23.693], [5.782, 4.613, 22.218], [2.14, 7.976, 16.536], [3.99, 0.55, 19.677], [5.541, 6.685, 18.426], [5.78, 9.861, 22.22], [9.284, 4.611, 22.221], [7.441, 5.902, 19.478], [7.605, 10.402, 18.08], [9.317, 5.031, 20.055], [4.174, 5.836, 19.576], [5.76, 10.191, 20.142], [2.278, 3.17, 23.75], [7.971, 5.055, 17.781], [4.031, 3.496, 21.933], [0.571, 2.281, 18.067], [2.265, 4.747, 20.113], [2.206, 3.486, 18.434], [4.067, 4.367, 18.234], [9.279, 0.73, 23.688], [4.031, 8.744, 21.934], [0.53, 0.764, 21.736], [4.503, 3.022, 12.804], [9.385, 10.102, 20.095], [7.529, 6.023, 21.74], [0.468, 10.204, 17.947], [9.079, 8.984, 18.375], [9.281, 3.172, 23.747], [5.779, 5.982, 23.692], [0.904, 8.511, 13.999], [7.531, 2.027, 23.317], [0.618, 5.993, 19.616], [7.53, 8.745, 21.933], [2.279, 0.728, 23.686], [4.029, 2.023, 23.318], [9.175, 3.46, 17.9], [2.2, 9.934, 20.068], [0.172, 7.703, 18.724], [1.607, 2.855, 14.35], [3.521, 3.971, 14.597], [6.697, 2.81, 12.257], [9.696, 2.913, 16.048], [7.287, 2.46, 17.662], [5.474, 4.225, 15.804], [7.202, 6.659, 14.598], [1.143, 1.466, 16.054], [5.139, 1.124, 16.299], [9.232, 7.842, 14.552], [10.605, 6.047, 15.105], [10.167, 1.067, 13.622], [5.236, 9.121, 15.887], [7.142, -0.013, 15.897], [1.721, 10.427, 12.956], [3.806, 0.571, 12.291], [10.144, 3.942, 14.128], [8.219, 9.707, 13.866], [0.62, 4.763, 18.064], [5.54, 6.565, 16.183]]}, "run_times": ["melt and quench of 2 cells with the learned potential PET-MAD, 64 runs (164 atoms): 1,841 to 7,386 s each on 4 vCPUs (AMD EPYC, Intel Xeon).", "r²SCAN relaxation in VASP, 128 runs (164 atoms): 1,684 to 7,032 s each on 16 vCPUs (AMD EPYC, Intel Xeon).", "HSE06 single point in VASP, 4 runs (164 atoms): 1,469 to 5,395 s each on 16 vCPUs (AMD EPYC, Intel Xeon)."]}